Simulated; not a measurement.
{"formula": "W3Ru3Pt2", "space_group": "Pmmm", "property": "Bader charges", "method": {"name": "r²SCAN, with Bader's analysis of the density", "program": "our DFT code", "known_error": "In our tests on over 100 crystals, our DFT code's and VASP's mean charges of an element differed by 0.01 e in the median, and by about 0.3 e at most, in perchlorates, where our DFT code's match a calculation with all the electrons."}, "notes": ["Sites are numbered by element in the order of the structure's list, and are given only where an element's atoms differ by 0.05 e or more.", "A Bader charge is not an oxidation state: in a salt it's usually smaller, and in an alloy it also counts how the atoms share the space.", "Our own script averages the atoms' charges, and gives any maximum of the density on a bond between two like atoms of a non-metal or metalloid to those atoms.", "Electrons between the atoms, as in an electride, count as an atom's unless the density has a maximum there.", "The values leave out spin–orbit coupling."], "values": {"mean_charges_e": {"W": 0.88, "Ru": -0.2, "Pt": -1.01}, "charges_of_unlike_sites_e": {"W1": 0.74, "W2": 0.94, "Ru1": -0.11, "Ru2": -0.34, "Ru3": -0.14}, "mean_basin_volumes_Å3": {"W": 13.5, "Ru": 14.3, "Pt": 17.0}}, "structure": {"cell": {"a": 3.902, "b": 3.913, "c": 7.683}, "sites": [["W", "1a", 0, 0, 0], ["W", "2s", 0.5, 0, 0.2553], ["Ru", "1c", 0, 0, 0.5], ["Ru", "1f", 0.5, 0.5, 0], ["Ru", "1h", 0.5, 0.5, 0.5], ["Pt", "2r", 0, 0.5, 0.2526]], "relaxed_in": "r²SCAN", "starting_structure": "a calculated one from the Alexandria database"}, "ground_state": {"method": "r²SCAN", "program": "our DFT code", "energy_above_hull_meV_per_atom": 71, "magnetic_order": "none"}, "run_times": {"this_property": ["Our DFT code, r²SCAN single point with Bader charges (8 atoms, 800 k-points): 38 s on 4 vCPUs (AMD EPYC)."]}}